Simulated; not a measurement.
{"formula": "La3Ag8Al3", "space_group": "C2/m", "property": "orbital make-up of the electronic states", "method": {"name": "r²SCAN, with Löwdin's projections of the states", "program": "our DFT code", "known_error": "In our tests on 61 crystals, our DFT code and VASP agreed within 0.05 eV on a centre and 1 point on a share nine times in ten, but another choice of orbitals often changes a share by 10 to 60% of itself, and typically moves a centre by 0.1 eV, or by 0.3 for an early metal's d and 0.7 for a metal's p."}, "notes": ["Our DFT code projects the states on free atoms' orbitals, made orthogonal by Löwdin's method, and our own script averages over energy, so counts and shares are approximate.", "A shell's centre is the mean energy of the middle 80% of its filled states, over all its element's atoms, and its marks are the means around their 10% and 90% points. Its count includes its share of the bonds, so a formally empty shell has one too.", "Energies are from the Fermi level, and states are counted down to −12 eV, or −17 for La 5d and Al 3p. A shell may have gaps between its marks, so its centre is a mean and needn't be a level. Weight in a distant band can pull a mark far out, and the centre too.", "Densities of states are of both spins, and are converged to about 5%, except beside narrow peaks and in dips. Those at the Fermi level are averaged over about 0.1 eV, so beside a steep edge they take in its tail.", "The rest of the states lies in shells that aren't named, such as most elements' outer s, or in no orbital, as between the atoms. Most metals' empty p shells aren't projected on, so their neighbours' counts and shares take in part of that weight.", "The d shell of La is wide enough to take in part of the neighbours' states, so its weight in the filled states and at the Fermi level can be too high.", "The f shell of La is empty in the free atom, so its count is mixed in from other states, and its weight in the filled states and at the Fermi level depends much on the projection."], "structure": {"cell": {"a": 16.558, "b": 4.672, "c": 9.343, "beta": 123.47}, "sites": [["La", "2a", 0, 0, 0], ["La", "4i", 0.2977, 0, 0.2896], ["Ag", "4i", 0.1253, 0, 0.8376], ["Ag", "4i", 0.1375, 0, 0.4226], ["Ag", "4i", 0.3436, 0, 0.9725], ["Ag", "4i", 0.4944, 0, 0.6732], ["Al", "2c", 0, 0, 0.5], ["Al", "4i", 0.3351, 0, 0.6825]], "relaxed_in": "r²SCAN", "starting_structure": "a calculated one from the Alexandria database"}, "values": {"filled_shells": {"La 5d": {"electrons_per_atom": 2.3, "centre_eV": -2.22, "lower_mark_eV": -5.9, "upper_mark_eV": -0.2}, "La 4f": {"electrons_per_atom": 0.2, "centre_eV": -1.92, "lower_mark_eV": -5.5, "upper_mark_eV": -0.2}, "Ag 4d": {"electrons_per_atom": 9.8, "centre_eV": -5.15, "lower_mark_eV": -6.0, "upper_mark_eV": -4.1}, "Al 3p": {"electrons_per_atom": 2.5, "centre_eV": -2.33, "lower_mark_eV": -5.7, "upper_mark_eV": -0.3}}, "states_at_the_fermi_level_per_eV_per_atom": 0.59, "mean_states_per_eV_per_atom_in_ranges_from_the_fermi_level": {"−1.5 to 0 eV": 0.47, "−0.3 to 0 eV": 0.61, "0 to 0.3 eV": 0.55, "0 to 1.5 eV": 0.52}, "shares_at_the_fermi_level_percent": {"La 5d": 41, "Al 3p": 29, "Ag 4d": 6, "La 4f": 4, "the rest": 20}, "states_at_the_fermi_level_per_eV_per_atom_of_its_element": {"La 5d": 1.12, "La 4f": 0.1, "Ag 4d": 0.065, "Al 3p": 0.8}}, "ground_state": {"method": "r²SCAN", "program": "our DFT code", "energy_above_hull_meV_per_atom": 30, "magnetic_order": "none"}, "notes_on_the_results": {"notes": ["Within 1.5 eV of the Fermi level the density of states, per eV and atom and averaged over about 0.1 eV, is highest (0.68) at the upper end of that range. Within 1.5 eV of the Fermi level it is lowest (0.34) at the lower end of that range."]}, "run_times": {"this_property": ["Our DFT code, r²SCAN single point with density of states (14 atoms, 9×9×9 k-mesh, 16×16×16 k-mesh for the density of states): 3.3 min on 16 vCPUs (AMD EPYC)."]}}